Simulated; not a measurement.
{"formula": "MnSe2", "space_group": "R-3m", "property": "magnetocrystalline anisotropy and orbital moments", "method": {"name": "r²SCAN with spin–orbit coupling, in the projected form, by second variation, summed by tetrahedra", "program": "dft", "known_error": "On 20 ferromagnetic metals in our tests, given their measured structures and orders, it had the measured easy direction for 16 and the anisotropy constant within a factor of two for 10, but another order can reverse its sign. r²SCAN has no unique form for spins that can tilt. On 60 random magnets with small cells, in the DFT code but with smearing, older PAW data and coarser k-meshes, the spin–orbit part in its multicollinear form, which we trust less, differed from the projected form's by a median of 21%, and had the other sign for 6. In the projected form, second variation came within 10% of self-consistent runs for 56 of the 58 of those that had both."}, "notes": ["These values belong to the calculated collinear order, which may well not be the real one, and another order would have others.", "The anisotropy field is 2K/M, the magnetic hardness is √(K/μ₀M²), and the bound on the energy product is for a coercivity as large as that field.", "The anisotropy is for 0 K, and includes the dipolar energy. We haven't tested the orbital moments against measurements.", "The remaining notes are on the crystal's structure and ground state.", "Without a U, r²SCAN+rVV10 can turn an insulating sulfide or selenide with moments into a metal, as r²SCAN did GaV₄S₈ in our tests, though most such metals had no gap in HSE06 either.", "r²SCAN+rVV10 can give a metal moments that are too large, or that the real one lacks, and can choose the wrong order.", "r²SCAN's large moments on Mn made several metals' volumes over 5% too large in our tests."], "values": {"anisotropy_constant_MJ_per_m3": 1.08, "anisotropy_energy_meV_per_magnetic_atom": 0.43, "easy_axis": "[−0.08 −0.04 1]", "direction_is_clear_of_the_k_point_error": true, "anisotropy_field_T": 5.0, "magnetic_hardness_parameter": 2.14, "bound_on_the_energy_product_kJ_per_m3": 59, "spin_magnetisation_T": 0.54, "orbital_moments_μB": {"spins along [−0.08 −0.04 1]": {"Mn": 0.029, "Se": 0.019}, "spins along [0.29 1 0]": {"Mn": 0.026, "Se": 0.017}}}, "measured": ["Measured on MnSe2 (P-3m1): saturation moment per atom 1.3 μB (monolayer, film, approximate, MBE-grown on GaSe-seeded GaAs)."], "structure": {"cell": {"a": 3.541, "c": 17.81}, "sites": [["Mn", "3a", 0, 0, 0], ["Se", "6c", 0, 0, 0.2545]], "relaxed_in": "r²SCAN+rVV10", "starting_structure": "a calculated one from the Alexandria database"}, "ground_state": {"method": "r²SCAN+rVV10", "program": "dft", "energy_above_hull_meV_per_atom": 6, "magnetic_order": "ferromagnetic"}, "notes_on_the_results": {"notes": ["Spin–orbit coupling is added to the collinear state by second variation. In r²SCAN the spin moments within atomic spheres are Mn 3.27, Se −0.16 μB.", "The easiest direction is [−0.08 −0.04 1]. Spins along [0.29 1 0] cost 0.43 meV per magnetic atom more, and along [1 0.25 0], the hardest, 0.44. The barrier between the first two is K = 1.08 MJ/m³, to within about 0.09 from the k-points and how they are summed.", "In meV per magnetic atom, the energy along [0.29 1 0] less that along [−0.08 −0.04 1] is made of +0.44 from spin–orbit coupling in second variation with smearing, +0.05 from removing the smearing and −0.05 from the dipolar fields between the atoms (without a sample's shape). Half the change in each element's spin–orbit energy is Mn −0.01, Se +0.35. That splits what two elements cause together equally between them, and would add up to the first part if second order were exact.", "Orbital moments are means over a site's atoms, projected on orthogonalised (Löwdin) atomic orbitals, in second variation, and positive where parallel to the atom's spin.", "The dipolar part is summed over the spin density of the run without spin–orbit coupling. It leaves out each atom's field on itself, taking an atom to be all the points that lie nearest to it.", "In its projected form, r²SCAN sees the spin density only along the direction that is being tested, so a tilt of the spins away from that direction has no exchange field.", "The finest k-mesh has 4,860 points. The directions' energies are summed on it by tetrahedra, which have no smearing but converge more slowly with the k-mesh. The density, the spin and orbital moments and the elements' shares have a Gaussian smearing of 0.1 eV. The PAW data and the cutoff, of 528 eV, are the defaults of the DFT code.", "The remaining notes are on the crystal's structure and ground state.", "The crystal's relaxation began in space group P-1 with 12 atoms in the primitive cell, and ended within 0.03 Å of the higher symmetry of space group R-3m.", "The crystal lies 6 meV per atom above another structure of this formula, one built by analogy with a form of VSe₂, in space group P-3m1."]}, "run_times": {"this_property": ["r²SCAN single point (12 atoms, 180 k-points, spin-polarised): 2.1 min on 16 vCPUs (Intel Xeon).", "NumPy and SciPy, dipolar sum over the spin density: 5 s on 16 vCPUs (Intel Xeon).", "r²SCAN single point with force-theorem magnetic anisotropy, continued from the converged state, 2 runs (12 atoms, 180 k-points, spin-polarised): 7.6 min (1,440-point k-mesh for the non-self-consistent bands) and 16 min (4,860-point k-mesh for the non-self-consistent bands) on 16 vCPUs (Intel Xeon).", "Together these used 6.7 vCPU-hours."]}}